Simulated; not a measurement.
{"formula": "SrCuScS3", "space_group": "Cmcm", "property": "elastic stiffness", "method": {"name": "r²SCAN, from the stresses under strains of about 1% with the atoms relaxed, at 0 K", "program": "dft", "known_error": "In our tests of r²SCAN on semiconductors and insulators without moments, the bulk modulus was typically 6% from the measured one (167 crystals), and the shear modulus 4%, mostly too high (57)."}, "notes": ["The constants are the independent ones, in Voigt's notation, with x along a and y in the plane of a and b.", "The first three moduli are a polycrystal's, as Hill's means of Reuss's and Voigt's bounds, and they give the sound speeds and the Debye temperature. The hydrostatic bulk modulus is a single crystal's, in the limit of zero pressure. The minimum conductivity is Cahill's estimate of what vibrations alone would carry in the same solid fully disordered, at high temperature, and isn't the crystal's.", "An elastically stable crystal can still have unstable vibrations.", "The remaining notes are on the crystal's structure and ground state.", "r²SCAN puts Cu's and Ag's filled d levels too high, so such a compound's gap is typically 0.6 to 1.1 eV too narrow, and can close."], "caution": "Some of these results are doubtful; see the notes after them.", "values": {"bulk_modulus_GPa": 66.8, "shear_modulus_GPa": 34.1, "young_modulus_GPa": 87.4, "poisson_ratio": 0.28, "elastically_stable": true, "elastic_constants_GPa": {"C11": 152, "C12": 41.7, "C13": 30.3, "C22": 107, "C23": 35.0, "C33": 132, "C44": 11.2, "C55": 41.7, "C66": 51.6}, "density_g_per_cm3": 4.03, "hydrostatic_bulk_modulus_GPa": 66.3, "bulk_modulus_bounds_GPa": [66.3, 67.3], "shear_modulus_bounds_GPa": [28.3, 39.9], "universal_anisotropy_index": 2.1, "bulk_over_shear_modulus": 1.96, "young_moduli_along_x_y_z_GPa": [134, 90.3, 119], "linear_compressibilities_along_x_y_z_per_TPa": [3.88, 6.16, 5.05], "longitudinal_sound_speed_km_per_s": 5.28, "transverse_sound_speed_km_per_s": 2.91, "mean_sound_speed_km_per_s": 3.24, "debye_temperature_K": 355, "minimum_lattice_thermal_conductivity_W_per_m_K": 0.84}, "structure": {"cell": {"a": 3.827, "b": 12.906, "c": 9.744}, "sites": [["Sr", "4c", 0, 0.2522, 0.25], ["Cu", "4c", 0, 0.5292, 0.25], ["Sc", "4a", 0, 0, 0], ["S", "4c", 0, 0.9275, 0.25], ["S", "8f", 0, 0.3679, 0.5587]], "relaxed_in": "r²SCAN", "starting_structure": "a calculated one, made by putting other elements into a structure from the Materials Project or the Crystallography Open Database and relaxing it with the learned potential PET-OMat"}, "ground_state": {"method": "r²SCAN", "program": "dft", "energy_above_hull_meV_per_atom": 0, "magnetic_order": "none"}, "notes_on_the_results": {"notes": ["The crystal is so anisotropic that its polycrystal's shear modulus, and what follows from that, is only a rough guide."]}, "run_times": {"this_property": ["r²SCAN relaxation in a fixed cell for the elastic constants, 7 runs (12 atoms, 96 k-points): from 7 s (1 step) to 21 s (5 steps) on 16 vCPUs (AMD EPYC), summing to 1.8 min."]}}